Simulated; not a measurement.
{"formula": "Cu2CdGeTeS3", "space_group": "Cm", "property": "point defect", "of": {"defect": "Ge vacancy"}, "method": {"name": "HSE06 supercell at one k-point, with the atoms held where r²SCAN left them after a search in PBEsol, and corrected for its size", "program": "VASP 6.6.1, with our DFT code for the band gap and the permittivities, and pydefect 0.10.1 for the correction"}, "notes": ["Charges from +2 to −4 were calculated, in a supercell of 48 atoms whose images lie 10.4 Å apart. There, at one mean-value k-point, away from Γ, VASP relaxed 49 defect structures with PBEsol, and then, with r²SCAN, the best at each charge that the defect held. A relaxation stops, often at its first step in the second functional, once it is predicted to gain under 4 meV more in the first or 8 meV in the second, and that gain is counted. One that runs out of steps may have up to 50 meV left. The size correction (after Kumagai and Oba) uses a static permittivity of 11.2 to 11.7 by axis, from our DFT code's perturbation theory with r²SCAN. That functional gives this crystal a direct gap of only 0.50 eV, so the permittivity is a rough one, from a coarse k-mesh that avoids the points of high symmetry.", "VASP then ran HSE06 on six of the defect's structures and on the perfect cell, with the atoms held. Those are the states that were stable in r²SCAN or might become so, and the hybrid hasn't tested any other charge. The valence-band top is the perfect cell's highest level, moved by r²SCAN's step from its k-point to the true top, and the gap of 1.2 eV is HSE06's by our DFT code. These values leave out spin–orbit coupling, which hardly changes the ground state's gap.", "The remaining notes are on the crystal's structure and ground state.", "r²SCAN puts Cu's and Ag's filled d levels too high, so such a compound's gap is typically 0.6 to 1.1 eV too narrow, and can close."], "caution": "Some of these results are doubtful; see the notes after them.", "structure": {"cell": {"a": 8.033, "b": 7.992, "c": 6.672, "beta": 125.58}, "sites": [["Cu", "4b", 0, 0.2234, 0], ["Cd", "2a", 0.4881, 0, 0.4547], ["Ge", "2a", 0.9656, 0, 0.4669], ["Te", "2a", 0.3575, 0, 0.7596], ["S", "2a", 0.8784, 0, 0.7346], ["S", "4b", 0.3474, 0.2754, 0.2073]], "relaxed_in": "r²SCAN", "starting_structure": "a calculated one from the Open Quantum Materials Database"}, "values": {"host_band_gap_eV": 1.2, "stable_charges": null, "transition_levels": [{"charges": "+2/+1", "above_valence_band_eV": 0.54, "below_conduction_band_eV": 0.66}, {"charges": "+1/-1", "above_valence_band_eV": null, "below_conduction_band_eV": null}, {"charges": "-1/-2", "above_valence_band_eV": 0.96, "below_conduction_band_eV": 0.24}]}, "ground_state": {"method": "r²SCAN", "program": "our DFT code", "energy_above_hull_meV_per_atom": 41, "magnetic_order": "none"}, "notes_on_the_results": {"notes": ["The study in r²SCAN has these doubts. The energy at a charge of −3 turns on whether one of its orbitals shifts with a band edge from r²SCAN to HSE06, so neither that nor its levels are settled. The closed shell at a charge of 0 came out unstable beside a stable open one, from whose structure it wasn't started. So a lower form or spin of it may have been missed, and its energy and levels aren't settled. That charge may be the lowest in mid-gap, so the energy there isn't settled. The closed shell at a charge of −4 didn't come out stable, but may be, since in r²SCAN the size correction and the valence-band top's move to HSE06's come to over two thirds of its level's height. Whether a charge more negative than −2 is stable isn't known, since that turns on an energy that this method can't give. The hybrid ran only on its structures, so a level beside a charge of 0 isn't settled here either.", "As the Fermi level rises through the gap, the defect's charge seems to go from +2 to +1, then −1, then −2. (+2/+1) lies 0.54 eV above the valence-band top and 0.66 eV below the conduction-band bottom. (+1/−1) isn't settled, and came out 0.68 eV above the valence-band top and 0.52 eV below the conduction-band bottom. It takes more than one electron at once, but there the charge 0 lies 0.07 eV higher, so near that a negative U isn't shown. (−1/−2) lies 0.96 eV above the valence-band top and 0.24 eV below the conduction-band bottom.", "Counting from the valence-band top, the study from r²SCAN's energies, in the same gap, has (+2/+1) at 0.55 eV; (+1/−2) at 0.70 eV; (−2/−3) at 1.16 eV. Not all of that study's levels are settled.", "At a charge of −2, its 3 nearest S (at first 2.28 Å away) move by up to 0.5 Å inwards, and its nearest Te (at first 2.56 Å away) moves about 0.6 Å inwards, and one S and one Te have formed a bond of 2.56 Å. At a charge of −1, with one unpaired electron and 63% of the atoms' spin on one S and two Cu, its 3 nearest S (at first 2.28 Å away) move by up to 0.1 Å outwards and 0.5 Å inwards, and its nearest Te (at first 2.56 Å away) moves about 0.65 Å inwards, and one S and one Te have formed a bond of 2.55 Å. At a charge of +1, with one unpaired electron and 71% of the atoms' spin on one Te and three S, one Te atom nearby moves 2.6 Å, into the empty site, and then has 3 S at 2.51 to 2.59 Å. At a charge of +2, one Te atom nearby moves 2.3 Å, into the empty site, and then has 3 S at 2.45 to 2.49 Å.", "At a charge of −2 or above, the vacancy's holes can bond the anions around it in many ways. So further starting structures brought those anions together, or moved one towards the empty site. The most promising new structures, if any, were also relaxed in r²SCAN, and count where it finds them clearly lower. A still lower one isn't ruled out. That near the conduction-band bottom, and at so high a charge, (−1/−2) may not lie in the gap at all, given the error of the correction for the cell's size. Not every starting structure settled in the search for a distortion that traps an electron at a charge of +2, so a lower state at a charge of +1 may have been missed.", "At a charge of +1 and +2 it has in effect become Te on Ge's site beside a vacancy of Te. No barrier to that change was calculated, so a plain vacancy may persist, with other levels. Only the nearest neighbours are listed, so longer bonds may be left out."], "on_the_method": {"known_error": "This sort of defect wasn't checked systematically, but donors' levels deeper than 0.1 eV were 0.3 eV from measured ones on average, and anion vacancies' 0.5 eV."}}, "run_times": {"this_property": ["Our DFT code, r²SCAN single point (8 atoms, 60 k-points): 6 s on 4 vCPUs (AMD EPYC).", "Our DFT code, HSE06 single point with band energies (8 atoms, 80 k-points, bands at 1 k-point): 44 s on 16 vCPUs (AMD EPYC).", "Our DFT code, r²SCAN single point with band energies (8 atoms, 5×5×5 k-mesh, bands at 4 k-points): 11 s on 4 vCPUs (AMD EPYC).", "Our DFT code, r²SCAN DFPT permittivity and Born charges with their ground state (8 atoms, 48 k-points): 69 s on 16 vCPUs (AMD EPYC).", "Our DFT code, r²SCAN DFPT Γ-point phonons with their ground state (8 atoms, 48 k-points): 9.9 min on 16 vCPUs (AMD EPYC).", "pydefect, finite-size charge corrections, 51 runs: 1 to 4 s each on 4 vCPUs, summing to 2.1 min.", "Its runs, timed or not, include those on the perfect crystal, and the semilocal search for the defect's structures."]}}